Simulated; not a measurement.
{"formula": "Ti5S8", "space_group": "Pm", "property": "Bader charges", "method": {"name": "r²SCAN+rVV10, with Bader's analysis of the density", "program": "our DFT code", "known_error": "In our tests on over 100 crystals, our DFT code's and VASP's mean charges of an element differed by 0.01 e in the median, and by about 0.3 e at most, in perchlorates, where our DFT code's match a calculation with all the electrons."}, "notes": ["Sites are numbered by element in the order of the structure's list, and are given only where an element's atoms differ by 0.05 e or more.", "A Bader charge is not an oxidation state: in a salt it's usually smaller, and in an alloy it also counts how the atoms share the space.", "Our own script averages the atoms' charges, and gives any maximum of the density on a bond between two like atoms of a non-metal or metalloid to those atoms.", "Electrons between the atoms, as in an electride, count as an atom's unless the density has a maximum there.", "The remaining notes are on the crystal's structure and ground state.", "Without a U, r²SCAN+rVV10 can turn an insulating sulfide or selenide with moments into a metal, as r²SCAN did GaV₄S₈ in our tests, though most such metals had no gap in HSE06 either.", "r²SCAN+rVV10 can give a metal moments that are too large, or that the real one lacks, and can choose the wrong order."], "caution": "The crystal's structure or ground state is in some doubt; see the notes after the results.", "values": {"mean_charges_e": {"Ti": 1.73, "S": -1.08}, "charges_of_unlike_sites_e": {"Ti1": 1.75, "Ti2": 1.61, "Ti3": 1.75, "Ti4": 1.78, "Ti5": 1.75, "S1": -0.96, "S2": -1.12, "S3": -0.97, "S4": -1.17, "S5": -0.95, "S6": -1.31, "S7": -0.95, "S8": -1.22}, "mean_basin_volumes_Å3": {"Ti": 9.1, "S": 23.7}}, "structure": {"cell": {"a": 5.927, "b": 3.416, "c": 11.743, "beta": 99.18}, "sites": [["Ti", "1a", 0, 0, 0], ["Ti", "1a", 0.0859, 0, 0.2673], ["Ti", "1a", 0.5053, 0, 0.5077], ["Ti", "1b", 0.4862, 0.5, 0.0019], ["Ti", "1b", 1.0026, 0.5, 0.4997], ["S", "1a", 0.2038, 0, 0.6216], ["S", "1a", 0.3668, 0, 0.1296], ["S", "1a", 0.6228, 0, 0.8857], ["S", "1a", 0.7835, 0, 0.3767], ["S", "1b", 0.122, 0.5, 0.8796], ["S", "1b", 0.3051, 0.5, 0.377], ["S", "1b", 0.7089, 0.5, 0.6257], ["S", "1b", 0.8693, 0.5, 0.1319]], "relaxed_in": "r²SCAN+rVV10", "starting_structure": "a calculated one from the Alexandria database"}, "ground_state": {"method": "r²SCAN+rVV10", "program": "our DFT code", "energy_above_hull_meV_per_atom": 41, "magnetic_order": "antiferromagnetic"}, "notes_on_the_results": {"notes": ["The remaining notes are on the crystal's structure and ground state.", "Another structure of this formula, one from the Materials Project in space group C2/m, lies 37 meV per atom below the crystal."]}, "run_times": {"this_property": ["Our DFT code, r²SCAN+rVV10 single point with Bader charges (26 atoms, 192 k-points, spin-polarised): 2.4 min on 16 vCPUs (AMD EPYC)."]}}